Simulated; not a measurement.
{"material": "Er on InAlP₂(001)", "family": "semiconductors under one contact", "design": {"semiconductor": "InAlP2", "face": "(001)", "contact": "Er"}, "name": "Er on InAlP₂(001)", "semiconductor": "InAlP2", "semiconductor_face": "(001)", "contact": "Er", "contact_structure": "hcp", "contact_space_group": "P6_3/mmc", "spin": "none, so any magnetic order is left out", "terminating_element": null, "segregated_element": null, "method": "Periodic cells of alternating semiconductor and contact, each with two interfaces and its own orientation of the contact, which takes the strain. The learned potential PET-MAD chose each cell's endings and arrangement. Our DFT code then relaxed all but the semiconductor's middle in r²SCAN (PAW, 480 eV). A barrier joins r²SCAN's Fermi level to the bulk's HSE06 band edges through the electrostatic potential in that middle, with spin–orbit coupling in the valence edge. It and the interface energy are means of the cell's two interfaces. The interface energy is against the bulk semiconductor and the strained contact, whose strain energy is the learned potential's, at the chemical potentials given, which are in the middle of any range that is left free, and against the pure element for any added atoms. That with no reservoir has each cell at the potentials that favour it least, of those that the two crystals allow with the difference between the two mixed elements held as given. A relaxation has settled once its forces are under 0.12 eV/Å and the next step promises under 0.03 eV, or once they are under 0.35 eV/Å and two steps have gained under 0.03 eV.", "check_against_measurements": {"summary": "The calculated electron barriers were compared with 84 published values, for cleanly laid metals and a few silicides on 16 semiconductors, and their difference between two semiconductors under one contact was 0.42 eV off (root mean square), or 0.38 eV without two partly finished cases. Diamond, SiC, GaN and ZnO were then set aside, as their barriers had been 0.6 to 1.2 eV off in separate checks of changing the contact, and on the other eleven it was 0.30 eV off, against 0.58 eV for predicting none, with barriers that were 0.16 eV too low on average, and nearly 0.4 eV on ZnS, ZnTe and CdTe. The difference between two contacts on one III–V crystal was worse than predicting none, and so was that between two nitrides or other such compounds on Si or Ge. On Ge, counting a later comparison, six of the seven contacts that were calculated under 0.35 eV measure 0.49 to 0.60. The ordered alloys, InAs, GaSb, AlSb, AlP, BP, BAs, BeTe, CdSe, the polar faces of CdS, compound contacts on any of these but Si and Ge, hole barriers, interface energies and the effect of changing the face are unchecked.", "properties": {"electron barrier": {"bar": "missed, with an error in a change of 0.42 eV, against a bar of 0.40 and 1.50 for predicting no change, once two partly finished cases are counted", "least_change_taken_as_resolved": "0.45 eV"}}, "failed": {"a barrier's change between two contacts on one III–V crystal": "an error in a change of 0.22 eV, against a bar of 0.40 and 0.17 for predicting no change", "a barrier's change between two nitrides or other such compounds on Si or Ge": "an error in a change of 0.36 eV, against a bar of 0.40 and 0.26 for predicting no change"}}, "known_limit": "Where our DFT code holds a lanthanide's 4f shell in the core, it uses pslibrary's PAW files with an added f projector. That projector was set by agreement with VASP, so a repeat in VASP isn't wholly independent.", "notes": ["the 4f electrons of Er are held in the core, as for a trivalent atom", "every interface is clean and at 0 K; the search lets the outer 3 to 4 Å of each crystal mix, which for a reactive metal can take up most or all of the contact, as that may be only 11 Å thick", "the search is short and can miss the lowest arrangement, and the barriers have no image lowering or band bending", "the k-mesh is shifted to leave out the zone's centre, so states at a band's very edge aren't sampled; a negative barrier means that the Fermi level lies in the band, and its size is rough", "VASP supplied the band edges' small steps from the k-mesh to the true extrema, and the spin–orbit shift", "the learned potential was given Y in place of Er", "the two mixed elements' chemical potentials differ as the energies of formation of InP and AlP do, or as nearly as the contact allows", "InAlP₂ is an ordered crystal, which stands for the alloy with equal parts"], "caution": "Some of these results are doubtful; see the notes after them.", "electron_barrier_eV": 0.66, "hole_barrier_eV": 1.57, "hse06_band_gap_eV": 2.23, "interface_energy_J_per_m2": -2.62, "interface_energy_with_no_reservoir_J_per_m2": -2.33, "values_are": "means over the cells", "cells_without_a_result": 0, "barrier_standard_error_eV": 0.12, "barrier_standard_error_is": "from the difference between a cell's two interfaces", "chemical_potentials_against_the_elements_eV": {"In": -0.36, "Al": -1.1, "P": -0.36, "Er": 0.0}, "cells": [{"contact_face": "(10-10)", "contact_strains_percent": [5.6, 2.6], "area_angstrom2": 64.4, "formula": "Al16Er24In16P39", "electron_barrier_eV": 0.71, "hole_barrier_eV": 1.52, "interface_energy_J_per_m2": -2.75, "rough_electron_barriers_at_the_semiconductors_upper_and_lower_faces_from_the_field_in_its_middle_eV": [0.63, 0.79], "k_mesh": [6, 2, 1], "largest_force_eV_per_angstrom": 0.108, "relaxation_settled": true, "thickest_mixed_layer_angstrom": 3.6, "contact_atoms": 24, "contact_atoms_over_3.6_angstrom_from_the_semiconductors": 1, "structure_from_the_learned_potential": {"lattice_angstrom": [[4.012, 4.012, 0.0], [-8.024, 8.024, 0.0], [5.221, -1.311, 36.003]], "species": ["P", "P", "Er", "Er", "P", "P", "Er", "Er", "Er", "Er", "P", "P", "Er", "Er", "In", "In", "In", "In", "P", "P", "P", "P", "Al", "Al", "Al", "Al", "P", "P", "P", "P", "In", "In", "In", "In", "P", "P", "P", "P", "Al", "Al", "Al", "Al", "P", "P", "P", "P", "In", "In", "In", "In", "P", "P", "P", "P", "Al", "Al", "Al", "Al", "P", "P", "P", "P", "In", "In", "In", "In", "P", "P", "P", "P", "Al", "Al", "Al", "Er", "Al", "Er", "Er", "P", "P", "P", "Er", "P", "P", "Er", "Er", "Er", "Er", "Er", "Er", "Er", "Er", "Er", "Er", "Er", "Er"], "cartesian_positions_angstrom": [[0.149, 0.108, -15.001], [-3.897, 7.987, -14.938], [2.159, 2.152, -14.707], [-1.867, 9.931, -14.514], [-0.036, 4.013, -14.882], [-3.789, 4.133, -14.265], [1.948, 6.006, -14.308], [-1.774, 6.155, -14.375], [-3.951, 12.022, -12.118], [-3.963, 8.164, -12.075], [-5.993, 9.983, -11.997], [-5.931, 6.195, -11.855], [0.072, 3.958, -12.01], [-4.004, 4.1, -11.6], [-2.02, 6.17, -10.068], [2.078, 5.868, -10.131], [2.034, 2.864, -9.558], [-2.081, 9.215, -9.458], [0.031, 6.051, -8.446], [-3.953, 5.952, -8.311], [-0.044, 2.062, -8.339], [-4.052, 10.044, -8.178], [0.051, 7.976, -7.004], [-0.029, 4.071, -7.049], [-4.058, 7.971, -6.962], [0.039, 0.075, -6.962], [-1.996, 8.011, -5.728], [-6.02, 8.019, -5.662], [1.994, 4.028, -5.73], [-1.985, 4.015, -5.689], [-2.006, 6.018, -4.14], [-2.006, 10.03, -4.14], [2.006, 2.006, -4.14], [2.006, 6.018, -4.14], [0.0, 6.018, -2.588], [-4.012, 6.018, -2.588], [-4.012, 10.03, -2.588], [0.0, 2.006, -2.588], [0.0, 8.024, -1.294], [-4.012, 8.024, -1.294], [0.0, 0.0, -1.294], [0.0, 4.012, -1.294], [-2.006, 8.024, 0.0], [-6.018, 8.024, 0.0], [2.006, 4.012, 0.0], [-2.006, 4.012, 0.0], [-2.006, 6.018, 1.552], [-2.006, 10.03, 1.552], [2.006, 2.006, 1.552], [2.006, 6.018, 1.552], [0.0, 6.018, 3.104], [-4.012, 6.018, 3.104], [-4.012, 10.03, 3.104], [0.0, 2.006, 3.104], [0.0, 8.024, 4.398], [-4.012, 8.024, 4.398], [0.0, 0.0, 4.398], [0.0, 4.012, 4.398], [-1.989, 7.986, 5.696], [-6.031, 8.093, 5.683], [1.995, 4.003, 5.699], [-1.997, 3.903, 5.736], [-2.111, 10.055, 7.125], [-1.788, 5.944, 7.218], [1.981, 2.048, 7.294], [1.939, 5.898, 7.384], [-3.956, 6.12, 8.489], [-0.024, 2.081, 8.879], [-4.039, 10.202, 8.888], [-0.03, 5.887, 9.167], [-3.265, 8.114, 9.74], [-1.251, 3.872, 9.922], [-3.824, 4.182, 9.959], [-5.723, 6.573, 10.458], [-0.476, 0.866, 10.89], [-4.841, 10.044, 11.968], [0.792, 4.859, 12.182], [-1.216, 2.866, 12.172], [-4.031, 5.299, 12.194], [-6.779, 8.058, 12.371], [-2.173, 7.469, 12.416], [2.078, 3.395, 14.097], [-0.623, 6.057, 14.128], [-2.682, 4.096, 14.262], [0.021, 1.462, 14.328], [-5.389, 6.669, 14.346], [-4.62, 9.964, 15.946], [0.699, 4.702, 16.06], [-2.093, 7.496, 15.89], [-1.348, 2.68, 18.253], [-3.983, 5.489, 17.703], [-6.711, 8.044, 18.144], [-0.7, 6.36, 18.846], [-3.177, 8.772, 18.903], [1.959, 3.189, 19.07]]}, "structure_relaxed_in_r2scan": {"lattice_angstrom": [[4.012, 4.012, 0.0], [-8.024, 8.024, 0.0], [5.145, -1.364, 35.322]], "species": ["P", "P", "Er", "Er", "P", "P", "Er", "Er", "Er", "Er", "P", "P", "Er", "Er", "In", "In", "In", "In", "P", "P", "P", "P", "Al", "Al", "Al", "Al", "P", "P", "P", "P", "In", "In", "In", "In", "P", "P", "P", "P", "Al", "Al", "Al", "Al", "P", "P", "P", "P", "In", "In", "In", "In", "P", "P", "P", "P", "Al", "Al", "Al", "Al", "P", "P", "P", "P", "In", "In", "In", "In", "P", "P", "P", "P", "Al", "Al", "Al", "Er", "Al", "Er", "Er", "P", "P", "P", "Er", "P", "P", "Er", "Er", "Er", "Er", "Er", "Er", "Er", "Er", "Er", "Er", "Er", "Er"], "cartesian_positions_angstrom": [[0.202, 0.043, -14.764], [-3.858, 7.936, -14.677], [2.207, 2.14, -14.545], [-1.826, 9.868, -14.324], [-0.046, 3.946, -14.574], [-3.782, 4.063, -14.023], [1.969, 5.952, -13.986], [-1.763, 6.088, -13.978], [-3.909, 11.972, -11.991], [-3.967, 8.135, -11.907], [-5.94, 9.912, -11.901], [-5.946, 6.193, -11.746], [0.15, 3.862, -11.806], [-4.106, 4.093, -11.41], [-1.988, 5.953, -10.091], [2.066, 6.006, -10.19], [2.081, 2.883, -9.506], [-2.105, 9.191, -9.372], [0.044, 6.038, -8.45], [-3.936, 5.947, -8.299], [-0.05, 2.066, -8.355], [-4.058, 10.035, -8.09], [0.053, 7.97, -7.014], [-0.033, 4.063, -7.059], [-4.064, 7.944, -6.949], [0.038, 0.091, -6.96], [-1.995, 8.008, -5.718], [-6.026, 8.021, -5.645], [1.99, 4.029, -5.723], [-1.988, 4.011, -5.682], [-2.006, 6.018, -4.14], [-2.006, 10.03, -4.14], [2.006, 2.006, -4.14], [2.006, 6.018, -4.14], [0.0, 6.018, -2.588], [-4.012, 6.018, -2.588], [-4.012, 10.03, -2.588], [0.0, 2.006, -2.588], [0.0, 8.024, -1.294], [-4.012, 8.024, -1.294], [0.0, 0.0, -1.294], [0.0, 4.012, -1.294], [-2.006, 8.024, 0.0], [-6.018, 8.024, 0.0], [2.006, 4.012, 0.0], [-2.006, 4.012, 0.0], [-2.006, 6.018, 1.552], [-2.006, 10.03, 1.552], [2.006, 2.006, 1.552], [2.006, 6.018, 1.552], [0.0, 6.018, 3.104], [-4.012, 6.018, 3.104], [-4.012, 10.03, 3.104], [0.0, 2.006, 3.104], [0.0, 8.024, 4.398], [-4.012, 8.024, 4.398], [0.0, 0.0, 4.398], [0.0, 4.012, 4.398], [-1.984, 7.982, 5.687], [-6.026, 8.127, 5.657], [1.985, 3.999, 5.701], [-1.997, 3.921, 5.75], [-2.11, 10.082, 7.073], [-1.801, 5.96, 7.252], [1.982, 2.045, 7.318], [1.933, 5.891, 7.386], [-3.99, 6.184, 8.451], [-0.018, 1.998, 8.858], [-4.0, 10.326, 8.832], [-0.054, 5.863, 9.205], [-3.479, 8.185, 9.679], [-1.276, 3.766, 9.843], [-3.791, 4.203, 9.872], [-5.742, 6.455, 10.442], [-0.537, 0.635, 10.745], [-4.873, 9.887, 11.988], [0.766, 4.666, 12.056], [-1.276, 2.695, 12.071], [-4.093, 5.146, 12.123], [-6.837, 7.943, 12.282], [-2.154, 7.255, 12.112], [1.996, 3.283, 13.997], [-0.7, 5.888, 13.89], [-2.748, 3.918, 14.159], [-0.038, 1.338, 14.244], [-5.427, 6.553, 14.236], [-4.695, 9.829, 15.8], [0.563, 4.599, 15.882], [-2.132, 7.417, 15.563], [-1.406, 2.536, 18.001], [-3.988, 5.404, 17.335], [-6.729, 7.879, 17.937], [-0.777, 6.296, 18.421], [-3.232, 8.614, 18.52], [2.024, 3.08, 18.72]]}}, {"contact_face": "(10-10)", "contact_strains_percent": [0.1, -2.7], "area_angstrom2": 96.6, "formula": "Al24Er43In24P57", "electron_barrier_eV": 0.58, "hole_barrier_eV": 1.66, "interface_energy_J_per_m2": -2.63, "k_mesh": [4, 4, 1], "largest_force_eV_per_angstrom": 0.058, "relaxation_settled": true, "thickest_mixed_layer_angstrom": 5.6, "contact_atoms": 43, "contact_atoms_over_3.6_angstrom_from_the_semiconductors": 6, "structure_from_the_learned_potential": {"lattice_angstrom": [[4.012, 8.024, 0.0], [-8.024, 8.024, 0.0], [-1.6, 2.122, 38.036]], "species": ["Er", "Er", "Er", "Er", "P", "P", "P", "P", "Er", "Er", "Er", "Er", "P", "P", "Er", "In", "Er", "P", "Er", "In", "Er", "In", "Er", "In", "Er", "P", "In", "P", "P", "In", "P", "P", "P", "Al", "Al", "Al", "Al", "Al", "Al", "P", "P", "P", "P", "P", "P", "In", "In", "In", "In", "In", "In", "P", "P", "P", "P", "P", "P", "Al", "Al", "Al", "Al", "Al", "Al", "P", "P", "P", "P", "P", "P", "In", "In", "In", "In", "In", "In", "P", "P", "P", "P", "P", "P", "Al", "Al", "Al", "Al", "Al", "Al", "P", "P", "P", "P", "P", "P", "In", "In", "In", "In", "In", "In", "P", "P", "P", "P", "P", "P", "Al", "Al", "Er", "Al", "Al", "P", "Al", "P", "Er", "Er", "P", "Er", "Er", "P", "Er", "P", "Al", "Er", "Er", "Er", "Er", "P", "P", "P", "Er", "Er", "Er", "Er", "Er", "Er", "Er", "Er", "Er", "Er", "Er", "Er", "Er", "Er", "Er", "Er", "Er", "Er", "Er"], "cartesian_positions_angstrom": [[1.961, 4.835, -15.449], [-2.28, 2.377, -15.22], [-1.702, 9.158, -14.844], [-5.632, 7.036, -14.816], [-0.783, 11.821, -15.297], [-4.55, 9.759, -14.502], [0.974, 7.722, -14.441], [-2.96, 6.682, -14.243], [1.034, 2.126, -13.248], [-0.694, 5.594, -13.425], [-3.318, 11.993, -13.374], [3.41, 7.192, -12.988], [-1.583, 2.972, -12.665], [-1.658, 10.281, -12.1], [-3.901, 4.468, -12.572], [1.902, 4.79, -12.041], [-3.689, 8.268, -12.13], [-6.06, 6.29, -12.027], [0.695, 8.999, -11.856], [-5.226, 10.569, -10.673], [-0.585, 3.615, -10.177], [-2.117, 6.387, -10.079], [-2.277, 12.396, -9.888], [1.984, 6.642, -9.896], [-6.556, 7.942, -9.721], [0.432, 11.557, -9.564], [-1.528, 9.218, -9.353], [-4.303, 6.48, -8.574], [-3.857, 10.278, -8.445], [1.482, 9.313, -8.703], [-0.076, 5.803, -8.398], [-4.012, 14.094, -8.307], [-0.002, 1.861, -8.166], [-3.928, 4.456, -7.286], [-4.044, 8.23, -7.038], [-3.98, 12.14, -6.952], [-0.08, 7.805, -7.053], [0.014, 3.92, -6.921], [-4.059, 15.967, -6.812], [-1.882, 12.06, -5.806], [-5.998, 8.051, -5.667], [2.036, 4.008, -5.689], [1.909, 7.967, -5.652], [-2.064, 4.036, -5.759], [-2.052, 8.039, -5.732], [-2.006, 10.03, -4.14], [-6.018, 6.018, -4.14], [-6.018, 10.03, -4.14], [2.006, 6.018, -4.14], [2.006, 10.03, -4.14], [-2.006, 6.018, -4.14], [0.0, 10.03, -2.588], [-4.012, 6.018, -2.588], [-4.012, 10.03, -2.588], [-4.012, 14.041, -2.588], [0.0, 2.006, -2.588], [0.0, 6.018, -2.588], [0.0, 12.035, -1.294], [-4.012, 8.024, -1.294], [-4.012, 12.035, -1.294], [0.0, 0.0, -1.294], [0.0, 4.012, -1.294], [0.0, 8.024, -1.294], [-2.006, 12.035, 0.0], [-6.018, 8.024, 0.0], [2.006, 4.012, 0.0], [2.006, 8.024, 0.0], [-2.006, 4.012, 0.0], [-2.006, 8.024, 0.0], [-2.006, 10.03, 1.552], [-6.018, 6.018, 1.552], [-6.018, 10.03, 1.552], [2.006, 6.018, 1.552], [2.006, 10.03, 1.552], [-2.006, 6.018, 1.552], [0.0, 10.03, 3.104], [-4.012, 6.018, 3.104], [-4.012, 10.03, 3.104], [-4.012, 14.041, 3.104], [0.0, 2.006, 3.104], [0.0, 6.018, 3.104], [0.0, 12.035, 4.398], [-4.012, 8.024, 4.398], [-4.012, 12.035, 4.398], [0.0, 0.0, 4.398], [0.0, 4.012, 4.398], [0.0, 8.024, 4.398], [-2.027, 12.001, 5.692], [-6.007, 7.957, 5.748], [2.031, 4.004, 5.701], [2.021, 8.006, 5.667], [-2.012, 4.006, 5.678], [-2.034, 8.08, 5.728], [-2.082, 6.024, 7.205], [2.196, 6.026, 7.244], [-1.999, 1.974, 7.2], [-6.008, 10.04, 7.224], [-1.981, 13.897, 7.313], [-2.158, 10.078, 7.35], [0.062, 6.113, 8.569], [0.0, 10.387, 8.71], [-0.014, 1.891, 8.811], [-3.985, 13.942, 8.96], [-4.14, 9.907, 9.064], [-4.03, 5.993, 9.159], [-0.304, 8.237, 9.553], [-0.137, 4.055, 9.646], [-6.406, 7.921, 9.795], [-2.898, 8.014, 9.859], [-2.835, 4.025, 10.045], [1.124, 8.531, 11.382], [-4.503, 13.684, 11.367], [1.475, 4.151, 11.462], [-0.608, 6.216, 11.927], [-4.508, 10.206, 11.832], [-2.665, 8.183, 12.221], [-4.503, 6.042, 12.217], [-0.59, 2.211, 12.29], [-2.664, 4.117, 12.431], [-0.636, 10.184, 12.73], [-2.914, 12.318, 12.744], [2.025, 7.406, 13.181], [-3.236, 15.052, 13.85], [-5.7, 12.584, 14.122], [-3.02, 8.32, 14.844], [-2.742, 4.524, 15.18], [-4.894, 6.284, 15.029], [-0.116, 3.452, 14.901], [-0.356, 9.867, 15.557], [-2.356, 11.865, 15.612], [2.528, 9.194, 15.838], [0.136, 6.893, 15.597], [-6.118, 9.594, 15.839], [0.111, 4.096, 17.576], [-1.787, 8.485, 17.795], [-4.457, 14.037, 17.405], [-3.461, 2.847, 18.296], [-4.788, 6.756, 17.741], [-4.4, 10.547, 18.644], [0.984, 7.384, 19.158], [-1.967, 12.628, 20.001], [-7.571, 9.021, 19.019], [-1.979, 5.629, 20.104], [-6.778, 11.963, 20.881], [-1.471, 9.372, 20.92], [-8.488, 6.582, 21.095], [-2.004, 1.934, 21.445], [-4.738, 7.767, 21.211]]}, "structure_relaxed_in_r2scan": {"lattice_angstrom": [[4.012, 8.024, 0.0], [-8.024, 8.024, 0.0], [-1.758, 2.064, 37.521]], "species": ["Er", "Er", "Er", "Er", "P", "P", "P", "P", "Er", "Er", "Er", "Er", "P", "P", "Er", "In", "Er", "P", "Er", "In", "Er", "In", "Er", "In", "Er", "P", "In", "P", "P", "In", "P", "P", "P", "Al", "Al", "Al", "Al", "Al", "Al", "P", "P", "P", "P", "P", "P", "In", "In", "In", "In", "In", "In", "P", "P", "P", "P", "P", "P", "Al", "Al", "Al", "Al", "Al", "Al", "P", "P", "P", "P", "P", "P", "In", "In", "In", "In", "In", "In", "P", "P", "P", "P", "P", "P", "Al", "Al", "Al", "Al", "Al", "Al", "P", "P", "P", "P", "P", "P", "In", "In", "In", "In", "In", "In", "P", "P", "P", "P", "P", "P", "Al", "Al", "Er", "Al", "Al", "P", "Al", "P", "Er", "Er", "P", "Er", "Er", "P", "Er", "P", "Al", "Er", "Er", "Er", "Er", "P", "P", "P", "Er", "Er", "Er", "Er", "Er", "Er", "Er", "Er", "Er", "Er", "Er", "Er", "Er", "Er", "Er", "Er", "Er", "Er", "Er"], "cartesian_positions_angstrom": [[2.034, 4.662, -15.338], [-2.258, 2.34, -15.1], [-1.696, 9.13, -14.675], [-5.552, 7.082, -14.676], [-0.723, 11.77, -15.111], [-4.57, 9.727, -14.309], [0.884, 7.844, -14.219], [-2.922, 6.696, -14.047], [0.964, 2.008, -13.13], [-0.61, 5.63, -13.375], [-3.283, 11.919, -13.273], [3.357, 7.074, -13.122], [-1.554, 3.115, -12.644], [-1.62, 10.242, -11.984], [-3.888, 4.491, -12.528], [1.971, 4.693, -11.969], [-3.666, 8.261, -11.994], [-6.084, 6.229, -11.983], [0.858, 9.14, -11.769], [-5.222, 10.478, -10.575], [-0.561, 3.62, -10.178], [-2.126, 6.337, -10.042], [-2.231, 12.385, -9.882], [1.898, 6.649, -9.92], [-6.778, 7.921, -9.894], [0.496, 11.56, -9.56], [-1.535, 9.19, -9.332], [-4.409, 6.484, -8.609], [-3.817, 10.285, -8.38], [1.459, 9.286, -8.66], [-0.094, 5.787, -8.37], [-4.045, 14.083, -8.346], [-0.028, 1.87, -8.174], [-3.936, 4.467, -7.307], [-4.074, 8.22, -7.074], [-3.983, 12.157, -6.943], [-0.094, 7.803, -7.024], [-0.006, 3.91, -6.909], [-4.047, 15.952, -6.839], [-1.887, 12.074, -5.796], [-6.01, 8.049, -5.662], [2.025, 4.011, -5.679], [1.922, 7.971, -5.644], [-2.08, 4.037, -5.755], [-2.079, 8.027, -5.722], [-2.006, 10.03, -4.14], [-6.018, 6.018, -4.14], [-6.018, 10.03, -4.14], [2.006, 6.018, -4.14], [2.006, 10.03, -4.14], [-2.006, 6.018, -4.14], [0.0, 10.03, -2.588], [-4.012, 6.018, -2.588], [-4.012, 10.03, -2.588], [-4.012, 14.041, -2.588], [0.0, 2.006, -2.588], [0.0, 6.018, -2.588], [0.0, 12.035, -1.294], [-4.012, 8.024, -1.294], [-4.012, 12.035, -1.294], [0.0, 0.0, -1.294], [0.0, 4.012, -1.294], [0.0, 8.024, -1.294], [-2.006, 12.035, 0.0], [-6.018, 8.024, 0.0], [2.006, 4.012, 0.0], [2.006, 8.024, 0.0], [-2.006, 4.012, 0.0], [-2.006, 8.024, 0.0], [-2.006, 10.03, 1.552], [-6.018, 6.018, 1.552], [-6.018, 10.03, 1.552], [2.006, 6.018, 1.552], [2.006, 10.03, 1.552], [-2.006, 6.018, 1.552], [0.0, 10.03, 3.104], [-4.012, 6.018, 3.104], [-4.012, 10.03, 3.104], [-4.012, 14.041, 3.104], [0.0, 2.006, 3.104], [0.0, 6.018, 3.104], [0.0, 12.035, 4.398], [-4.012, 8.024, 4.398], [-4.012, 12.035, 4.398], [0.0, 0.0, 4.398], [0.0, 4.012, 4.398], [0.0, 8.024, 4.398], [-2.022, 12.033, 5.694], [-6.008, 7.952, 5.73], [2.035, 4.03, 5.705], [2.017, 7.993, 5.676], [-2.009, 4.022, 5.686], [-2.029, 8.094, 5.742], [-2.033, 6.039, 7.236], [2.196, 6.03, 7.296], [-2.004, 1.976, 7.203], [-5.988, 10.028, 7.201], [-1.957, 13.922, 7.351], [-2.145, 10.12, 7.369], [0.08, 6.106, 8.661], [0.014, 10.42, 8.732], [0.0, 1.881, 8.757], [-3.972, 13.994, 9.0], [-4.14, 9.904, 9.059], [-3.952, 6.018, 9.136], [-0.26, 8.277, 9.579], [-0.096, 3.997, 9.683], [-6.398, 7.972, 9.79], [-2.87, 8.038, 9.857], [-2.783, 4.064, 10.078], [1.148, 8.569, 11.418], [-4.383, 13.716, 11.406], [1.448, 4.114, 11.507], [-0.603, 6.223, 11.884], [-4.478, 10.254, 11.829], [-2.68, 8.2, 12.201], [-4.514, 6.056, 12.194], [-0.638, 2.31, 12.431], [-2.677, 4.154, 12.44], [-0.644, 10.216, 12.685], [-2.835, 12.298, 12.678], [2.005, 7.379, 13.177], [-3.245, 15.054, 13.928], [-5.711, 12.62, 14.103], [-3.085, 8.384, 14.794], [-2.737, 4.545, 15.158], [-4.857, 6.299, 14.896], [-0.17, 3.527, 14.926], [-0.419, 9.927, 15.419], [-2.407, 11.908, 15.5], [2.5, 9.192, 15.814], [0.105, 6.825, 15.466], [-6.162, 9.765, 15.75], [-0.097, 4.01, 17.563], [-1.747, 8.24, 17.624], [-4.621, 13.854, 17.32], [-3.722, 2.819, 18.032], [-4.946, 6.796, 17.541], [-4.246, 10.387, 18.395], [0.975, 7.334, 18.905], [-2.08, 12.574, 19.798], [-7.553, 8.89, 18.793], [-2.171, 5.595, 19.83], [-6.605, 11.86, 20.516], [-1.531, 9.248, 20.692], [-8.564, 6.605, 20.829], [-1.986, 1.958, 20.958], [-4.853, 7.708, 20.93]]}}, {"contact_face": "(10-10)", "contact_strains_percent": [2.6, -5.0], "area_angstrom2": 96.6, "formula": "Al23Er44In24P56", "electron_barrier_eV": 0.7, "hole_barrier_eV": 1.53, "interface_energy_J_per_m2": -2.49, "rough_electron_barriers_at_the_semiconductors_upper_and_lower_faces_from_the_field_in_its_middle_eV": [0.35, 1.05], "depth_of_the_deepest_atom_whose_bonding_differs_from_the_bulks_angstrom": 4.1, "k_mesh": [6, 2, 1], "largest_force_eV_per_angstrom": 0.078, "relaxation_settled": true, "thickest_mixed_layer_angstrom": 6.1, "contact_atoms": 44, "contact_atoms_over_3.6_angstrom_from_the_semiconductors": 8, "structure_from_the_learned_potential": {"lattice_angstrom": [[4.012, 4.012, 0.0], [-12.035, 12.035, 0.0], [4.828, -1.573, 37.58]], "species": ["Er", "Er", "Er", "P", "P", "Er", "P", "Er", "Er", "Er", "P", "Er", "Er", "P", "P", "In", "Er", "Er", "P", "Er", "Er", "In", "In", "In", "In", "Er", "In", "P", "P", "P", "P", "P", "P", "Al", "Al", "Al", "Al", "Al", "Al", "P", "P", "P", "P", "P", "P", "In", "In", "In", "In", "In", "In", "P", "P", "P", "P", "P", "P", "Al", "Al", "Al", "Al", "Al", "Al", "P", "P", "P", "P", "P", "P", "In", "In", "In", "In", "In", "In", "P", "P", "P", "P", "P", "P", "Al", "Al", "Al", "Al", "Al", "Al", "P", "P", "P", "P", "P", "P", "In", "In", "In", "In", "In", "In", "P", "P", "P", "P", "P", "P", "Er", "Al", "Al", "Al", "Al", "Er", "Al", "Er", "Er", "P", "Er", "P", "P", "Er", "P", "P", "P", "Er", "Er", "Er", "Er", "P", "Er", "Er", "Er", "Er", "Er", "Er", "Er", "Er", "Er", "Er", "Er", "Er", "Er", "Er", "Er", "Er", "Er", "Er", "Er", "Er"], "cartesian_positions_angstrom": [[-7.09, 12.208, -17.265], [2.45, 2.789, -16.934], [-5.28, 9.951, -14.924], [-8.144, 11.081, -14.76], [-8.376, 15.34, -14.488], [0.703, 4.474, -14.353], [-4.41, 5.087, -14.833], [-2.451, 7.135, -14.717], [-6.449, 13.355, -13.868], [-10.027, 13.104, -13.578], [-0.534, 2.303, -13.19], [-2.911, 3.699, -13.024], [-5.844, 6.593, -13.043], [-3.911, 8.662, -12.832], [-1.068, 5.879, -12.655], [-4.773, 11.273, -12.051], [-7.63, 10.177, -12.16], [3.392, 3.979, -11.746], [-10.09, 11.149, -11.494], [-0.235, 3.928, -10.781], [-2.609, 7.215, -10.695], [-9.965, 13.735, -10.126], [-3.657, 4.248, -10.148], [-5.75, 9.506, -9.754], [-5.942, 6.464, -9.871], [-6.19, 13.025, -9.807], [1.908, 5.662, -9.604], [-8.015, 10.033, -8.431], [-0.389, 6.071, -8.474], [0.07, 2.043, -8.348], [-8.139, 13.996, -8.271], [-3.834, 10.016, -8.194], [-3.837, 6.099, -8.256], [-7.959, 8.082, -6.984], [-8.08, 16.046, -7.023], [-0.046, 4.091, -7.039], [-8.09, 11.985, -6.984], [0.01, 8.039, -7.02], [-3.912, 8.039, -6.899], [-6.019, 12.04, -5.727], [-10.088, 12.019, -5.701], [-1.924, 8.024, -5.645], [-5.968, 8.029, -5.68], [1.956, 4.043, -5.726], [-2.013, 3.989, -5.71], [-6.018, 10.03, -4.14], [-6.018, 14.041, -4.14], [-2.006, 6.018, -4.14], [-2.006, 10.03, -4.14], [-10.03, 14.041, -4.14], [2.006, 6.018, -4.14], [-4.012, 10.03, -2.588], [-8.024, 10.03, -2.588], [0.0, 6.018, -2.588], [-4.012, 6.018, -2.588], [-8.024, 14.041, -2.588], [0.0, 2.006, -2.588], [-4.012, 12.035, -1.294], [-8.024, 12.035, -1.294], [0.0, 8.024, -1.294], [-4.012, 8.024, -1.294], [0.0, 0.0, -1.294], [0.0, 4.012, -1.294], [-6.018, 12.035, 0.0], [-10.03, 12.035, 0.0], [-2.006, 8.024, 0.0], [-6.018, 8.024, 0.0], [2.006, 4.012, 0.0], [-2.006, 4.012, 0.0], [-6.018, 10.03, 1.552], [-6.018, 14.041, 1.552], [-2.006, 6.018, 1.552], [-2.006, 10.03, 1.552], [-10.03, 14.041, 1.552], [2.006, 6.018, 1.552], [-4.012, 10.03, 3.104], [-8.024, 10.03, 3.104], [0.0, 6.018, 3.104], [-4.012, 6.018, 3.104], [-8.024, 14.041, 3.104], [0.0, 2.006, 3.104], [-4.012, 12.035, 4.398], [-8.024, 12.035, 4.398], [0.0, 8.024, 4.398], [-4.012, 8.024, 4.398], [0.0, 0.0, 4.398], [0.0, 4.012, 4.398], [-6.009, 12.06, 5.765], [-10.015, 11.962, 5.705], [-2.014, 8.132, 5.581], [-6.021, 8.035, 5.76], [2.0, 3.893, 5.681], [-2.014, 4.158, 5.766], [1.922, 5.978, 7.008], [-6.09, 10.051, 7.316], [-2.039, 6.399, 7.359], [-6.063, 6.006, 7.275], [-9.977, 13.929, 7.278], [-6.057, 14.05, 7.376], [-0.072, 1.776, 8.644], [-8.008, 10.068, 9.035], [-4.058, 9.688, 8.937], [-8.059, 13.81, 8.993], [-4.429, 5.368, 9.173], [0.589, 5.786, 9.225], [-1.756, 4.2, 9.314], [-8.26, 7.898, 9.879], [3.264, 3.814, 9.965], [-3.599, 7.437, 9.948], [-0.998, 7.247, 10.287], [-10.178, 9.997, 10.973], [0.711, 2.527, 10.75], [-6.171, 10.139, 11.388], [-2.247, 9.929, 11.363], [-0.917, 3.839, 11.887], [1.438, 5.545, 11.883], [0.346, 0.294, 12.047], [-8.017, 8.095, 12.257], [-9.484, 13.816, 13.047], [-4.265, 8.089, 12.182], [-0.587, 7.69, 12.679], [-7.009, 12.5, 13.224], [-2.714, 5.751, 12.625], [-8.492, 10.305, 14.203], [-0.056, 3.926, 14.469], [-5.986, 7.769, 14.246], [-10.041, 12.272, 15.443], [-5.163, 10.927, 14.922], [3.272, 4.729, 14.926], [-2.517, 8.331, 14.679], [0.702, 7.17, 15.272], [-7.526, 13.682, 15.825], [-9.164, 11.534, 17.987], [1.348, 2.474, 17.193], [-1.242, 5.198, 17.35], [-4.443, 6.183, 16.846], [-7.016, 8.75, 17.278], [-7.872, 14.845, 19.463], [2.172, 5.704, 18.425], [-0.168, 7.984, 19.245], [-3.605, 9.197, 17.818], [-6.0, 11.835, 18.244], [-7.842, 12.248, 21.572], [1.246, 1.872, 20.676], [-0.804, 4.752, 20.666], [-3.169, 7.22, 20.896], [-5.485, 9.817, 20.907]]}, "structure_relaxed_in_r2scan": {"lattice_angstrom": [[4.012, 4.012, 0.0], [-12.035, 12.035, 0.0], [4.712, -1.61, 36.847]], "species": ["Er", "Er", "Er", "P", "P", "Er", "P", "Er", "Er", "Er", "P", "Er", "Er", "P", "P", "In", "Er", "Er", "P", "Er", "Er", "In", "In", "In", "In", "Er", "In", "P", "P", "P", "P", "P", "P", "Al", "Al", "Al", "Al", "Al", "Al", "P", "P", "P", "P", "P", "P", "In", "In", "In", "In", "In", "In", "P", "P", "P", "P", "P", "P", "Al", "Al", "Al", "Al", "Al", "Al", "P", "P", "P", "P", "P", "P", "In", "In", "In", "In", "In", "In", "P", "P", "P", "P", "P", "P", "Al", "Al", "Al", "Al", "Al", "Al", "P", "P", "P", "P", "P", "P", "In", "In", "In", "In", "In", "In", "P", "P", "P", "P", "P", "P", "Er", "Al", "Al", "Al", "Al", "Er", "Al", "Er", "Er", "P", "Er", "P", "P", "Er", "P", "P", "P", "Er", "Er", "Er", "Er", "P", "Er", "Er", "Er", "Er", "Er", "Er", "Er", "Er", "Er", "Er", "Er", "Er", "Er", "Er", "Er", "Er", "Er", "Er", "Er", "Er"], "cartesian_positions_angstrom": [[-7.155, 12.119, -16.833], [2.334, 2.602, -16.681], [-5.39, 9.867, -14.629], [-8.13, 10.959, -14.507], [-8.147, 15.103, -14.463], [0.192, 4.553, -14.583], [-4.503, 4.998, -14.611], [-2.483, 6.984, -14.636], [-6.324, 13.268, -13.593], [-9.884, 12.991, -13.491], [-0.127, 2.415, -13.015], [-2.831, 3.412, -13.048], [-5.933, 6.457, -12.865], [-3.912, 8.423, -12.794], [-1.18, 5.795, -12.513], [-4.838, 11.37, -11.87], [-7.756, 10.423, -11.762], [3.176, 4.053, -12.032], [-10.31, 11.364, -11.355], [-0.189, 3.968, -10.758], [-2.593, 7.212, -10.674], [-9.848, 13.853, -10.123], [-3.584, 4.16, -10.209], [-5.728, 9.49, -9.707], [-5.976, 6.48, -9.79], [-6.271, 13.249, -9.782], [1.997, 5.653, -9.658], [-8.047, 10.05, -8.427], [-0.323, 6.064, -8.49], [0.118, 2.038, -8.356], [-8.175, 13.995, -8.145], [-3.848, 10.021, -8.107], [-3.853, 6.075, -8.29], [-7.995, 8.093, -6.984], [-8.066, 16.066, -7.01], [-0.029, 4.063, -7.05], [-8.096, 11.973, -6.955], [0.008, 8.026, -7.028], [-3.912, 8.018, -6.89], [-6.03, 12.034, -5.699], [-10.094, 12.022, -5.669], [-1.922, 8.018, -5.641], [-5.981, 8.03, -5.679], [1.962, 4.048, -5.714], [-2.009, 3.999, -5.719], [-6.018, 10.03, -4.14], [-6.018, 14.041, -4.14], [-2.006, 6.018, -4.14], [-2.006, 10.03, -4.14], [-10.03, 14.041, -4.14], [2.006, 6.018, -4.14], [-4.012, 10.03, -2.588], [-8.024, 10.03, -2.588], [0.0, 6.018, -2.588], [-4.012, 6.018, -2.588], [-8.024, 14.041, -2.588], [0.0, 2.006, -2.588], [-4.012, 12.035, -1.294], [-8.024, 12.035, -1.294], [0.0, 8.024, -1.294], [-4.012, 8.024, -1.294], [0.0, 0.0, -1.294], [0.0, 4.012, -1.294], [-6.018, 12.035, 0.0], [-10.03, 12.035, 0.0], [-2.006, 8.024, 0.0], [-6.018, 8.024, 0.0], [2.006, 4.012, 0.0], [-2.006, 4.012, 0.0], [-6.018, 10.03, 1.552], [-6.018, 14.041, 1.552], [-2.006, 6.018, 1.552], [-2.006, 10.03, 1.552], [-10.03, 14.041, 1.552], [2.006, 6.018, 1.552], [-4.012, 10.03, 3.104], [-8.024, 10.03, 3.104], [0.0, 6.018, 3.104], [-4.012, 6.018, 3.104], [-8.024, 14.041, 3.104], [0.0, 2.006, 3.104], [-4.012, 12.035, 4.398], [-8.024, 12.035, 4.398], [0.0, 8.024, 4.398], [-4.012, 8.024, 4.398], [0.0, 0.0, 4.398], [0.0, 4.012, 4.398], [-6.012, 12.058, 5.765], [-10.018, 11.985, 5.707], [-2.011, 8.192, 5.565], [-6.016, 8.051, 5.752], [2.007, 3.892, 5.671], [-2.009, 4.165, 5.721], [1.966, 5.988, 6.983], [-6.096, 10.049, 7.337], [-1.999, 6.44, 7.301], [-6.063, 6.04, 7.298], [-9.983, 13.937, 7.31], [-6.064, 14.06, 7.384], [-0.072, 1.883, 8.673], [-8.029, 10.068, 9.034], [-4.043, 9.779, 8.957], [-8.059, 13.87, 9.015], [-4.403, 5.563, 9.204], [0.522, 5.975, 9.148], [-1.773, 4.246, 9.177], [-8.462, 7.947, 9.895], [3.18, 3.895, 9.867], [-3.592, 7.59, 10.02], [-0.97, 7.447, 10.174], [-10.251, 10.008, 11.077], [0.781, 2.646, 10.791], [-6.238, 10.109, 11.281], [-2.241, 9.964, 11.461], [-1.038, 3.945, 11.637], [1.441, 5.52, 11.756], [0.121, 0.375, 12.0], [-7.861, 8.088, 12.233], [-9.56, 13.382, 12.976], [-4.272, 8.161, 12.248], [-0.568, 7.762, 12.577], [-7.089, 12.232, 12.989], [-2.683, 5.797, 12.674], [-8.37, 10.138, 14.252], [-0.02, 3.481, 14.037], [-5.852, 7.681, 14.392], [-10.079, 11.967, 15.327], [-4.968, 10.763, 14.455], [3.204, 4.391, 14.722], [-2.329, 8.312, 14.666], [0.755, 6.901, 15.081], [-7.561, 13.511, 15.568], [-9.088, 11.466, 17.854], [1.274, 2.228, 16.804], [-1.206, 4.833, 16.908], [-4.246, 6.204, 16.898], [-6.925, 8.741, 17.211], [-7.979, 14.73, 18.931], [2.049, 5.45, 18.221], [-0.462, 7.66, 18.669], [-3.648, 9.4, 17.328], [-5.888, 11.786, 17.562], [-8.059, 12.008, 21.251], [1.181, 1.833, 20.232], [-1.169, 4.563, 20.205], [-3.339, 7.18, 20.306], [-5.621, 9.656, 20.296]]}}], "notes_on_the_results": {"notes": ["in cells 1, 2 and 3 the two interfaces together are rich in the semiconductor's anions, as the search could choose among a face's endings and add atoms; a real contact with fewer to draw on could have another barrier", "in all of its cells the two crystals have mixed, so the interface isn't abrupt: the barrier there is that of the mixed layer found, and not of the contact's own crystal and face, and the interface energy includes the heat of that reaction, as far as this thin cell and short search let it go", "the search could add or remove atoms at the chemical potentials given, as if from a reservoir, and the interface energy includes what that gained; had the two crystals been their only source, with pure elements left over or the alloy's proportions shifted, the same cells would give −2.33 J/m², or less if those elements reacted in turn", "in cells 2 and 3 the thin contact has sheared, changed its structure or lost its order, as most atoms in its middle have left its crystal's sites, and the interface energy includes what that gained", "the learned potential has this contact's own cell up to 4% from r²SCAN's, so its choice of cells, and the strain energy that the interface energy rests on, are less sure", "along (001) this ordered alloy is a stack of pure planes, and the search tried only three of each face's four endings, so which parent compound's layer meets the contact, and a surplus of up to a plane, may come from that limit or from only a slight preference"]}, "run_times": ["structure search with the learned potential PET-MAD, 3 runs (95 to 148 atoms): 458 to 640 s each on 16 vCPUs (AMD EPYC).", "r²SCAN relaxation in our DFT code, 3 runs (95 to 148 atoms): 146 to 464 s each on 16 vCPUs (AMD EPYC, Intel Xeon).", "r²SCAN single point in our DFT code (95 atoms): 335 s on 16 vCPUs (Intel Xeon).", "r²SCAN single point in our DFT code, 2 runs (147 to 148 atoms): 214 to 559 s each on 16 vCPUs (AMD EPYC, Intel Xeon)."]}